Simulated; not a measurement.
{"formula": "Mg2NiIr", "space_group": "Fm-3m", "property": "plasma frequency and Fermi velocity", "method": {"name": "r²SCAN", "program": "The DFT code and BoltzTraP2 26.3.1", "known_error": "In our tests on 28 metals, its plasma frequencies missed the measured ones by 13% in the median and were mostly too high, most of all in the magnets Fe and FeSn, at 1.7 and 2.6 times the measured."}, "notes": ["BoltzTraP2 interpolated the bands from 286 irreducible k-points. The sums over the Fermi surface are at 300 K, without spin–orbit coupling. The plasma frequency is Drude's, unscreened. All electrons are taken to have one mean free path λ, which isn't calculated. Correlations that make electrons heavier are left out."], "values": {"plasma_frequency_eV": 6.13, "rms_fermi_velocity_1e5_m_per_s": 7.07, "resistivity_times_mean_free_path_1e-16_ohm_m2": 9.87}, "structure": {"cell": {"a": 6.104}, "sites": [["Mg", "8c", 0.25, 0.25, 0.25], ["Ni", "4a", 0, 0, 0], ["Ir", "4b", 0.5, 0.5, 0.5]], "relaxed_in": "r²SCAN", "starting_structure": "a calculated one from the Alexandria database"}, "ground_state": {"method": "r²SCAN", "program": "dft", "energy_above_hull_meV_per_atom": 62, "magnetic_order": "none"}, "notes_on_the_results": {"notes": ["On their own k-mesh, these sums have 0.41 states per eV and atom at the Fermi level."]}, "run_times": {"this_property": ["r²SCAN single point with band energies, 5 runs (4 atoms, 9×9×9 k-mesh): from 5 s (bands at 56 k-points) to 10 s (bands at 320 k-points) on 4 vCPUs, summing to 40 s.", "BoltzTraP2, band interpolation and Boltzmann transport, 3 runs (4 atoms, 4 bands): from 8 s (120 irreducible k-points) to 10 s (286 irreducible k-points) on 4 vCPUs (Intel Xeon), summing to 27 s.", "Together these used 4.5 vCPU-minutes."]}}